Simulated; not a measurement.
{"formula": "Li3GaRh2O6", "space_group": "C2/m", "property": "orbital make-up of the electronic states", "method": {"name": "r²SCAN, with Löwdin's projections of the states", "program": "our DFT code", "known_error": "In our tests on 61 crystals, our DFT code and VASP agreed within 0.05 eV on a centre and 1 point on a share nine times in ten, but another choice of orbitals often changes a share by 10 to 60% of itself, and typically moves a centre by 0.1 eV, or by 0.3 for an early metal's d and 0.7 for a metal's p."}, "notes": ["Our DFT code projects the states on free atoms' orbitals, made orthogonal by Löwdin's method, and our own script averages over energy, so counts and shares are approximate.", "A shell's centre is the mean energy of the middle 80% of its filled states, over all its element's atoms, and its marks are the means around their 10% and 90% points. Its count includes its share of the bonds, so a formally empty shell has one too.", "What a shell has below the lowest energy that is counted, as in the 2s bands of N, O and F, is left out, so its count can be short.", "Energies are from the valence-band top, and states are counted down to −12 eV, or −17 for Ga 4s. A shell may have gaps between its marks, so its centre is a mean and needn't be a level. Weight in a distant band can pull a mark far out, and the centre too.", "The shares of the highest filled and the lowest empty state are means over any states that are degenerate with them. Those within 0.3 eV can differ, since a flatter band nearby can outweigh that state.", "The rest of the states lies in shells that aren't named, such as most elements' outer s, or in no orbital, as between the atoms. Most metals' empty p shells aren't projected on, so their neighbours' counts and shares take in part of that weight.", "The remaining notes are on the crystal's structure and ground state.", "In our tests on compounds of Rh, Ir, Pd, Pt or Au with oxygen or a halogen, the gap in r²SCAN was typically 30 to 50% narrower than HSE06's, which may itself be too wide."], "values": {"filled_shells": {"Ga 4s": {"electrons_per_atom": 0.6, "centre_eV": -6.45, "lower_mark_eV": -7.7, "upper_mark_eV": -0.9}, "Ga 4p": {"electrons_per_atom": 0.7, "centre_eV": -5.61, "lower_mark_eV": -6.6, "upper_mark_eV": -2.5}, "Rh 4d": {"electrons_per_atom": 7.4, "centre_eV": -2.27, "lower_mark_eV": -6.1, "upper_mark_eV": -0.2}, "O 2p": {"electrons_per_atom": 5.0, "centre_eV": -4.22, "lower_mark_eV": -6.4, "upper_mark_eV": -1.6}}, "shares_within_0.3_eV_of_the_valence_band_top_percent": {"Rh 4d": 74, "O 2p": 24, "Ga 4p": 1, "Ga 4s": 1, "the rest": 1}, "shares_within_0.3_eV_of_the_conduction_band_bottom_percent": {"Rh 4d": 59, "O 2p": 27, "Ga 4p": 3, "the rest": 11}, "shares_of_the_highest_filled_state_percent": {"Rh 4d": 73, "O 2p": 26, "Ga 4p": 1, "the rest": 1}, "shares_of_the_lowest_empty_state_percent": {"Rh 4d": 62, "O 2p": 20, "Ga 4p": 3, "the rest": 16}}, "structure": {"cell": {"a": 5.188, "b": 8.992, "c": 5.044, "beta": 110}, "sites": [["Li", "2a", 0, 0, 0], ["Li", "4g", 0, 0.3274, 0], ["Ga", "2d", 0, 0.5, 0.5], ["Rh", "4h", 0, 0.1666, 0.5], ["O", "4i", 0.2491, 0, 0.727], ["O", "8j", 0.2393, 0.3368, 0.7287]], "relaxed_in": "r²SCAN", "starting_structure": "a calculated one from the Alexandria database"}, "ground_state": {"method": "r²SCAN", "program": "our DFT code", "energy_above_hull_meV_per_atom": 3, "magnetic_order": "none"}, "run_times": {"this_property": ["Our DFT code, r²SCAN single point with density of states (12 atoms, 6×6×6 k-mesh, 2,028-point k-mesh for the density of states): 31 s on 16 vCPUs (Intel Xeon)."]}}